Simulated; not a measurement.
{"formula": "Co5InAl4", "space_group": "P4/mmm", "property": "electric field gradients and quadrupole couplings", "method": {"name": "r²SCAN", "program": "dft", "known_error": "In our tests on 74 crystals, none a known magnet or with a U, 83 quadrupole couplings lay typically 10% from the measured ones, but small ones can be far off, and in four salts with nearly degenerate d orbitals Fe's Mössbauer splittings were mostly 1.6 to 3 times too large."}, "notes": ["The gradients are for atoms at rest. Vzz is the tensor's principal value of largest size. A coupling is the size of eQVzz/h, for the isotope's tabulated quadrupole moment Q (Stone, IAEA, INDC(NDS)-0833, 2021). A site's number counts its element's sites in the structure's order.", "Spin–orbit coupling is left out, which can move the gradients at and beside In. In our tests it moved some heavy elements' by next to nothing, and Bi's in Bi₂Se₃ by over half.", "The gradients are those of the magnetic state, whose order, uneven filling of the orbitals or slight distortion can give a site a gradient or an asymmetry that the structure's symmetry forbids. Where it makes a site's atoms differ, the largest is given. An NQR line leaves out the hyperfine field of that order, which would split it.", "The remaining notes are on the crystal's structure and ground state.", "r²SCAN puts the magnetic metals Cr, Fe and Co too low in energy beside many of their compounds, so one that has been made can seem unstable, most of all where that element is among its competing phases.", "r²SCAN can give a metal moments that are too large, or that the real one lacks, and can choose the wrong order."], "caution": "Some of these results are doubtful; see the notes after them.", "structure": {"cell": {"a": 2.877, "c": 14.66}, "sites": [["Co", "1a", 0, 0, 0], ["Co", "2g", 0, 0, 0.19], ["Co", "2g", 0, 0, 0.38], ["In", "1d", 0.5, 0.5, 0.5], ["Al", "2h", 0.5, 0.5, 0.0955], ["Al", "2h", 0.5, 0.5, 0.2869]], "relaxed_in": "r²SCAN", "starting_structure": "a calculated one from the Alexandria database"}, "values": {"sites": {"Co1": {"Vzz_1e21_V_per_m2": -1.9, "asymmetry": 0.43, "isotope": "59Co", "quadrupole_coupling_size_MHz": 19.3, "highest_NQR_line_MHz": 4.05}, "Co2": {"Vzz_1e21_V_per_m2": -1.84, "asymmetry": 0.89, "isotope": "59Co", "quadrupole_coupling_size_MHz": 18.7, "highest_NQR_line_MHz": 3.67}, "Co3": {"Vzz_1e21_V_per_m2": 2.24, "asymmetry": 0.38, "isotope": "59Co", "quadrupole_coupling_size_MHz": 22.8, "highest_NQR_line_MHz": 4.8}, "In": {"Vzz_1e21_V_per_m2": -2.79, "asymmetry": 0.12, "isotope": "115In", "quadrupole_coupling_size_MHz": 52.1, "highest_NQR_line_MHz": 8.67}, "Al1": {"Vzz_1e21_V_per_m2": -0.11, "asymmetry": 0.42, "Vzz_axis": "at right angles to c", "isotope": "27Al", "quadrupole_coupling_size_MHz": 0.397, "highest_NQR_line_MHz": 0.115}, "Al2": {"Vzz_1e21_V_per_m2": -0.24, "asymmetry": 1.0, "isotope": "27Al", "quadrupole_coupling_size_MHz": 0.844, "highest_NQR_line_MHz": 0.223}}}, "ground_state": {"method": "r²SCAN", "program": "dft", "energy_above_hull_meV_per_atom": 65, "magnetic_order": "antiferromagnetic"}, "notes_on_the_results": {"notes": ["By Löwdin's projections, Al1's p orbital along the axis of Vzz holds 0.82 electrons, and the two across it 0.80 each on average; Al2's p orbital along the axis of Vzz holds 0.82 electrons, and the two across it 0.80 each on average. These counts move charge from anions to cations, so they compare only between sites with like neighbours, and to about 0.03 electron. In our tests an imbalance of under 0.2 electron followed the gradient poorly.", "At Co1, Co2, Co3 and In, a coarser mesh of k-points may change the gradient by up to a quarter, or by 0.04 × 10²¹ V/m² where it is small.", "Where the asymmetry is near 1, Vzz's sign and axis say little.", "The remaining notes are on the crystal's structure and ground state.", "In its magnetic order, a distortion strains the crystal by up to 1.2%, which is averaged out in the structure that is given."]}, "run_times": {"this_property": ["r²SCAN single point with electric field gradients, 2 runs (20 atoms, spin-polarised): 96 s (420 k-points) and 2.6 min (768 k-points) on 16 vCPUs (AMD EPYC).", "r²SCAN single point (20 atoms, 432 k-points, spin-polarised): 1.9 min on 16 vCPUs (AMD EPYC).", "Together these used 98 vCPU-minutes."]}}